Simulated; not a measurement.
{"formula": "NaCoF3", "space_group": "Cmcm", "property": "altermagnetism and spin splitting", "method": {"name": "r²SCAN+U (U = 2.3 eV on Co)", "program": "our DFT code", "known_error": "Its classing of a given order agreed with a second analysis for all 137 antiferromagnets in our tests, and r²SCAN overstated the largest splitting by 40% in the one metal that we set against photoemission (Yang et al., arXiv:2405.12575)."}, "notes": ["These values belong to the calculated collinear order, which may well not be the real one, and another order would have others.", "The remaining notes are on the crystal's structure and ground state.", "A real form can lie above another if it is made at high pressure or temperature. DFT can also misrank two forms, as r²SCAN puts rutile above anatase, and hcp Co above bcc.", "In our tests on five chlorides and bromides, the gap in r²SCAN with a U was up to 1.5 eV too narrow. We have tested no fluoride, whose gap may be several eV too narrow.", "r²SCAN+U can choose the wrong magnetic order, or give one to a crystal that really has none."], "caution": "Some of these results are doubtful; see the notes after them.", "structure": {"cell": {"a": 3.064, "b": 9.943, "c": 7.483}, "sites": [["Na", "4c", 0, 0.2528, 0.25], ["Co", "4a", 0, 0, 0], ["F", "4c", 0, 0.9219, 0.25], ["F", "8f", 0, 0.3696, 0.5613]], "relaxed_in": "r²SCAN+U (U = 2.3 eV on Co)", "starting_structure": "a calculated one from the Materials Project"}, "values": {"is_altermagnet": true, "largest_spin_moment_within_a_sphere_μB": 2.64, "wave_type": "d", "mean_splitting_in_the_top_1_eV_of_filled_states_eV": 0.001, "mean_splitting_in_the_bottom_1_eV_of_empty_states_eV": 0.001, "largest_splitting_in_those_filled_states_eV": 0.012, "is_clearly_below_other_sorts_of_order": false, "best_other_order_less_best_altermagnet_meV_per_magnetic_atom": 0.1}, "measured": ["Measured on NaCoF3 (Pnma): ordered moment 3.4 μB (for Co, 4.2 K).", "Measured on NaCoF3 (Pnma): ordered moment 2.89 μB (for Co, 4 K, powder neutron diffraction)."], "ground_state": {"method": "r²SCAN+U", "program": "our DFT code", "energy_above_hull_meV_per_atom": 15, "magnetic_order": "antiferromagnetic"}, "repeats": [{"of": "an analysis of altermagnetism", "report": ["VASP calculated it again in r²SCAN+U, from its magnetic order and with no atom moved. The largest moment in an atom's sphere is 2.65 μB, where it was 2.64.", "Spin symmetry: it is an altermagnet, of d-wave type. No translation or inversion takes one spin's atoms to the other's, but a twofold rotation does. So the two spins' bands are split, with a sign that changes across two surfaces through Γ. VASP made no search of its own for magnetic orders. It recalculated the altermagnet and the ground state's best order that isn't one, with 8 more of that sort which the ground state had put up to 25 meV per Co higher still. Against the altermagnet, the lowest of those rivals lies within 0.5 meV per Co of it, which is too close to rank. That compares the best order of each sort on the structure and k-points of the search's rougher runs, and so leaves out what each gains by relaxing. The order that alternates from cell to cell across the (010) planes lies within 0.5 meV per Co of it, which is too close to rank. The ground state's other ways to double the cell weren't repeated.", "Spin splitting (r²SCAN+U, without spin–orbit coupling): a state in the top 1 eV of the valence bands lies under 0.001 eV on average from the same band of the other spin at its k-point, and one in the bottom 1 eV of the conduction bands 0.001 eV. The mean is over a mesh of 1,009 k-points that is skewed to keep off the planes where symmetry allows no splitting. Bands are paired in order of energy, which understates a splitting where they cross."], "run_times": {"this_calculation": ["Our DFT code, r²SCAN+U single point, 4 runs (10 atoms, spin-polarised): from 6 s (48 k-points, light settings) to 18 s (96 k-points) on 4 vCPUs (AMD EPYC), summing to 46 s.", "Our DFT code, r²SCAN+U single point (10 atoms, 400 k-points, spin-polarised): 15 s on 16 vCPUs (AMD EPYC).", "Our DFT code, r²SCAN+U search for the lowest filling of the orbitals, 2 runs (10 atoms, 24 k-points, spin-polarised, light settings): 6 to 62 s each on 4 vCPUs (AMD EPYC)."]}}], "notes_on_the_results": {"notes": ["In the calculated order, spins are parallel out to 3.06 Å, and opposed in all of the Co–Co pairs at 3.74 Å and in all at 4.84 Å. The real crystal's pattern can be another.", "It is an altermagnet, of d-wave type. No translation or inversion takes one spin's atoms to the other's, but a twofold rotation does. So the two spins' bands are split, with a sign that changes across two surfaces through Γ. Of the orders that were searched, the best that isn't an altermagnet lies within 0.5 meV per Co of it, which is too close to rank. That compares the best order of each sort on the structure and k-points of the search's rougher runs, and so leaves out what each gains by relaxing. An order that alternates from cell to cell is no altermagnet. For each of the 5 distinct ways to double the cell, the one that is most like this order was also run, with no atom moved from this order's own relaxed structure. The lowest of those, which alternates across the (010) planes, lies within 0.5 meV per Co of it, which is too close to rank. The energy that is given for the best other order counts the lowest of the doubled cells too.", "The splittings leave out spin–orbit coupling, and are between each band and the same band of the other spin at its k-point. A mean splitting is over a mesh of 1,009 k-points that is skewed to keep off the planes where symmetry allows no splitting. The largest splitting found in the top 1 eV of the filled states is 0.012 eV, between −1.00 and −0.99 eV from the valence top, at a point near k = (0.36, 0.33, 0.36). Bands are paired in order of energy, which understates a splitting where they cross. Here k is in the reciprocal axes of the conventional cell.", "The remaining notes are on the crystal's structure and ground state.", "The crystal lies 15 meV per atom above another structure of this formula, a measured one (COD 1546379) in space group Pnma."]}, "run_times": {"this_property": ["Our DFT code, r²SCAN+U single point with band energies (10 atoms, 400 k-points, bands at 504 k-points, spin-polarised): 23 s on 16 vCPUs (AMD EPYC).", "Our DFT code, r²SCAN+U single point, 4 runs (spin-polarised): from 19 s (10 atoms, 192 k-points) to 37 s (20 atoms, 96 k-points) on 4 vCPUs (AMD EPYC), summing to 1.9 min.", "Our DFT code, r²SCAN+U single point, 2 runs (20 atoms, 96 k-points, spin-polarised): 21 to 25 s each on 16 vCPUs (AMD EPYC).", "Together these used 26 vCPU-minutes."]}}